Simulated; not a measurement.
{"reaction": "[ZnMe(NMe2)]2 → 2 ZnMe(NMe2)", "what": "Splitting the dimer of (dimethylamido)(methyl)zinc, in the gas", "ligands": {"Me": "methyl", "NMe2": "dimethylamido"}, "about": "Each species is calculated as one uncharged molecule in vacuum, in its lowest form found, whatever its form in a real solid, liquid or vapour. Molecules are chosen to fill series, and some have never been made.", "series": ["Splitting the dimer of Zn(NMe2)Z, in the gas", "Splitting the dimer of ZnMeZ, in the gas"], "method": {"program": "The DFT code, in Gaussian basis sets, with all electrons and scalar relativity (X2C).", "structures": "Shapes, conformers and spins were searched with the learned potential OrbMol-v2. The lowest few of each spin were then relaxed in PBE0-D3(BJ), which also gave the harmonic vibrations. That used x2c-TZVPPall on C and H, and the energies' basis on other atoms.", "energies": "Single points on those structures, each with a search for lower electronic states, in x2c-TZVPPall (quadruple zeta from K on) with added diffuse functions, and with no counterpoise correction. Open shells are unrestricted, and so is a singlet where that lowers it. Each species has the spin that is lowest in ωB97M-V, which is the main method. ωB97M(2) is a double hybrid.", "CCSD(T)": "On restricted Hartree–Fock orbitals, in x2c-TZVPPall, plus MP2's change on going to x2c-QZVPPall with added diffuse functions. Hf to Hg instead have cc-pwCVTZ-PP and cc-pwCVQZ-PP, with core potentials. The valence is correlated, with any shells just under it, and the rest is frozen. It isn't extrapolated to a complete basis.", "thermal_terms": "An ideal gas at 1 bar, of rigid rotors with PBE0-D3(BJ)'s unscaled harmonic vibrations. The entropy of modes under about 100 cm⁻¹ is damped by Grimme's formula. Only one conformer counts, so entropies and free energies of floppy molecules are rough. All the methods share these terms, and the spin–orbit shift.", "charges_and_bond_orders": "Intrinsic charges and spin populations come from the DFT code's own form of intrinsic atomic orbitals, and bond orders are Wiberg–Mayer indices in similar orbitals.", "spin_orbit_coupling": "Only degenerate radicals' first-order lowering is counted, from their PBE0 orbitals, or for a free atom from the DFT code's built-in PBE atom."}, "check_against_measurements": "This reaction counts as unchecked, as the check had too few cases like it. On 20 measured enthalpies of splitting dimers (halides of Li, Na, K, Al, Ga, In, Sn and Fe, and Al2Me6), ωB97M-V is off by a mean of 5 kJ/mol (3.1%), and passes the marks that were set beforehand.", "check_of_the_search": "Of 139 random reactions that were searched again, with 2.5 times the effort and other random starts, 0 of 263 species and 2 of 32 saddles came out over 4 kJ/mol lower. The largest fall in a barrier was 41 kJ/mol (13%). The reaction enthalpies moved by a mean of 0.1 kJ/mol (0.04%). That leaves out 1 whose repeat hadn't ended.", "products_less_reactants": {"enthalpy_at_298_K_kJ_per_mol": {"ωB97M-V": 123.9, "PBE0-D3(BJ)": 122.2, "r²SCAN-D4": 122.6, "ωB97M(2)": 129.2, "CCSD(T)": 143.5}, "agreement": "The 5 values agree on its sign. They span 21 kJ/mol, or 17% of ωB97M-V's.", "its_parts_kJ_per_mol": {"ωB97M-V electronic energy": 128.6, "spin–orbit shift": 0.0, "PBE0-D3(BJ) zero-point energy": -4.3, "heating to 298 K": -0.3}, "PBE0-D3(BJ)_entropy_at_298_K_J_per_mol_K": 179, "ωB97M-V_Gibbs_energy_at_1_bar_kJ_per_mol": {"298 K": 71, "500 K": 33, "700 K": -4}, "D3(BJ)_dispersion's_part_of_PBE0's_value_kJ_per_mol": 25.7}, "ceilings_on_the_rate": {"method": "A rough ceiling, as no path was searched: the equilibrium constant, times the rate at which the two products would rejoin if every collision of hard spheres 5 Å across did so, and at most kT/h. A barrier to rejoining, a change of spin or the need to line up makes the real rate lower, perhaps by powers of ten. It's the forward rate alone, in the high-pressure limit, so a small molecule at a reactor's pressure can be far slower, and a surface far faster. The rates aren't checked against measurements, and an error of 10 kJ/mol changes one 8-fold at 300 °C. The methods share their entropies, whose error can be tenfold too, and isn't in the spread.", "200 °C": {"log10_of_the_rate_per_s": {"ωB97M-V": 5.2, "PBE0-D3(BJ)": 5.4, "r²SCAN-D4": 5.4, "ωB97M(2)": 4.6, "CCSD(T)": 3.0}, "spread_across_methods_in_powers_of_ten": 2.4, "in_ωB97M-V": {"set_by": "the products' parting", "ΔH_kJ_per_mol": 121, "log10_of_the_prefactor_of_exp(−ΔH/RT)_per_s": 18.6}}, "300 °C": {"log10_of_the_rate_per_s": {"ωB97M-V": 7.6, "PBE0-D3(BJ)": 7.7, "r²SCAN-D4": 7.7, "ωB97M(2)": 7.1, "CCSD(T)": 5.8}, "spread_across_methods_in_powers_of_ten": 1.9, "in_ωB97M-V": {"set_by": "the products' parting", "ΔH_kJ_per_mol": 119, "log10_of_the_prefactor_of_exp(−ΔH/RT)_per_s": 18.4}}, "400 °C": {"log10_of_the_rate_per_s": {"ωB97M-V": 9.2, "PBE0-D3(BJ)": 9.4, "r²SCAN-D4": 9.3, "ωB97M(2)": 8.8, "CCSD(T)": 7.7}, "spread_across_methods_in_powers_of_ten": 1.7, "in_ωB97M-V": {"set_by": "the products' parting", "ΔH_kJ_per_mol": 117, "log10_of_the_prefactor_of_exp(−ΔH/RT)_per_s": 18.3}}}, "species": [{"species": "[ZnMe(NMe2)]2", "name": "(dimethylamido)(methyl)zinc dimer", "formula": "C6H18N2Zn2", "spin": "singlet", "starts_relaxed": {"by the learned potential": 64, "by DFT, until clearly higher": 2}, "in_PBE0-D3(BJ)": {"bonds_to_the_centre": [{"ligand": "Me", "count": 2, "distances_Å": {"Zn–C": 1.946}, "bond_order": 0.61, "relaxed_force_constant_N_per_m": 213, "ligand's_intrinsic_charge_e": -0.58}, {"ligand": "NMe2", "count": 2, "binds": "bridging", "distances_Å": {"Zn–N": [2.033, 2.033]}, "sum_of_those_bonds'_orders": 0.48, "ligand's_intrinsic_charge_e": -0.7}], "angles_degrees": {"C–Zn–N": [135, 136], "N–Zn–N": [89]}, "distance_between_the_centres_Å": 2.879, "bond_order_between_the_centres": 0.0, "centre's_charge_e": {"intrinsic": 1.28, "Bader": 0.98}, "dipole_moment_D": 0.55, "highest_filled_level_eV": -6.13, "orbital_gap_eV": 5.69, "zero_point_energy_kJ_per_mol": 616.2, "entropy_at_298_K_J_per_mol_K": 564, "strongest_harmonic_infrared_bands_[cm⁻¹,km/mol]": [[476, 102], [695, 103], [950, 168], [2973, 348], [3014, 159]], "atoms_Å": "Zn 0.000 0.000 0.000; C -1.019 -0.676 -1.515; H -1.952 -0.127 -1.654; H -0.439 -0.578 -2.437; H -1.262 -1.734 -1.395; C 0.827 2.784 0.324; N 0.093 1.748 1.034; C -1.184 2.280 1.476; H 0.277 3.143 -0.557; H 1.020 3.658 0.963; H 1.795 2.412 -0.023; H -1.798 2.621 0.630; H -1.758 1.521 2.013; H -1.056 3.137 2.153; Zn 1.201 0.842 2.478; C 1.780 1.306 4.277; H 1.775 0.436 4.937; H 1.141 2.073 4.721; H 2.801 1.697 4.261; C 1.051 -2.051 1.860; N 1.396 -0.774 1.260; C 2.713 -0.869 0.650; H 1.772 -2.343 2.637; H 1.029 -2.859 1.115; H 0.064 -2.008 2.328; H 3.487 -1.124 1.387; H 3.001 0.081 0.188; H 2.746 -1.638 -0.134"}}, {"species": "ZnMe(NMe2)", "name": "(dimethylamido)(methyl)zinc", "formula": "C3H9NZn", "spin": "singlet", "starts_relaxed": {"by the learned potential": 24, "by DFT, until clearly higher": 1}, "in_PBE0-D3(BJ)": {"bonds_to_the_centre": [{"ligand": "Me", "count": 1, "distances_Å": {"Zn–C": 1.91}, "bond_order": 0.64, "relaxed_force_constant_N_per_m": 242, "ligand's_intrinsic_charge_e": -0.54}, {"ligand": "NMe2", "count": 1, "distances_Å": {"Zn–N": 1.806}, "bond_order": 0.46, "relaxed_force_constant_N_per_m": 346, "ligand's_intrinsic_charge_e": -0.71}], "angles_degrees": {"C–Zn–N": [180]}, "centre's_charge_e": {"intrinsic": 1.25, "Bader": 0.92}, "dipole_moment_D": 0.43, "highest_filled_level_eV": -5.56, "orbital_gap_eV": 5.18, "zero_point_energy_kJ_per_mol": 305.9, "entropy_at_298_K_J_per_mol_K": 372, "strongest_harmonic_infrared_bands_[cm⁻¹,km/mol]": [[1017, 108], [1240, 69], [2948, 288], [2968, 143], [3086, 62]], "atoms_Å": "Zn 0.000 0.000 0.000; C -1.664 -0.935 -0.071; H -1.759 -1.618 0.776; H -1.736 -1.526 -0.986; H -2.507 -0.243 -0.046; C 2.253 1.218 1.288; N 1.578 0.875 0.067; C 2.290 1.330 -1.095; H 3.262 0.780 1.338; H 2.374 2.308 1.402; H 1.702 0.862 2.162; H 1.767 1.057 -2.015; H 2.413 2.425 -1.103; H 3.301 0.897 -1.155"}}], "notes_on_the_results": {"remarks": ["The dimer is bridged by 2 NMe2."]}, "run_times": ["search over shapes, conformers and spins, with the learned potential OrbMol-v2, 2 runs (14 to 28 atoms): 48 to 635 s each on 4 vCPUs (AMD EPYC).", "PBE0-D3(BJ) relaxations and vibrations, in the DFT code (28 atoms): 311 s on 16 vCPUs (AMD EPYC).", "single points in four functionals, with PBE0's charges and bond orders, in the DFT code (28 atoms): 160 s on 16 vCPUs (AMD EPYC).", "PBE0-D3(BJ) relaxations and vibrations, in the DFT code (14 atoms): 110 s on 4 vCPUs (AMD EPYC).", "single points in four functionals, with PBE0's charges and bond orders, in the DFT code (14 atoms): 114 s on 4 vCPUs (AMD EPYC).", "CCSD(T) in a triple-zeta basis, and MP2 in a quadruple-zeta one, in the DFT code (28 atoms): 40 s on one H200.", "CCSD(T) in a triple-zeta basis, and MP2 in a quadruple-zeta one, in the DFT code (14 atoms): 79 s on 16 vCPUs (AMD EPYC)."]}